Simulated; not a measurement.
{"formula": "C9H15NO7", "space_group": "Cc", "property": "relaxed structure and formation energy", "method": {"name": "r²SCAN+rVV10", "program": "dft", "known_error": "On molecular and organic crystals with hydrogen in our tests, none with a Hubbard U, it put 14 formation energies 0.1 eV per atom below their measured enthalpies, and made volumes 5% too small, on average. Its competing phases and elements may have used any of our builds. Put on one zero, their energies agreed within 0.13 meV per atom in nine of ten, but about one magnetic run in fifty ended in another state."}, "notes": ["The hull is built from a list of measured and predicted phases of these elements, in the same method. Most of those were relaxed by a learned potential and then loosely by DFT, which in a few left the potential's cell as it was.", "The formation energy leaves out zero-point energy, which matters with so much hydrogen, and in our tests those of compounds rich in N–H bonds lay 0.06 to 0.19 eV per atom below their measured enthalpies.", "An organic compound can lie far above the hull and still keep, since its bonds change only over high barriers.", "The groups are judged by their atoms' distances, and leave out bonds to metals.", "A label such as C1 counts that element's sites, in the structure's order.", "The formation energy is relative to graphite, H₂ molecules, O₂ molecules and N₂ molecules.", "Our list of phases has no other structure of this formula, so none was compared.", "The gap in r²SCAN+rVV10 is typically 20 to 30% too narrow, by our tests."], "structure": {"cell": {"a": 4.939, "b": 18.058, "c": 11.723, "beta": 93.11}, "sites": [["C", "4a", 0, 0.0685, 0], ["C", "4a", 0.0083, 0.1987, 0.6079], ["C", "4a", 0.0767, 0.1236, 0.0924], ["C", "4a", 0.2289, 0.0835, 0.1918], ["C", "4a", 0.2505, 0.1861, 0.0505], ["C", "4a", 0.2977, 0.1363, 0.2906], ["C", "4a", 0.3131, 0.2426, 0.1449], ["C", "4a", 0.4469, 0.2064, 0.2528], ["C", "4a", 0.4818, 0.0996, 0.3822], ["H", "4a", 0.0761, 0.4707, 0.2646], ["H", "4a", 0.1089, 0.0374, 0.2222], ["H", "4a", 0.1105, 0.1532, 0.3296], ["H", "4a", 0.1557, 0.3087, 0.7358], ["H", "4a", 0.1267, 0.27, 0.1688], ["H", "4a", 0.1512, 0.2135, 0.9765], ["H", "4a", 0.2343, 0.4, 0.1966], ["H", "4a", 0.2528, 0.4898, 0.9594], ["H", "4a", 0.3061, 0.1774, 0.5087], ["H", "4a", 0.3576, 0.1122, 0.8611], ["H", "4a", 0.4169, 0.0616, 0.1596], ["H", "4a", 0.3856, 0.3546, 0.6218], ["H", "4a", 0.4412, 0.1632, 0.0232], ["H", "4a", 0.3919, 0.088, 0.6745], ["H", "4a", 0.4569, 0.2469, 0.322], ["O", "4a", 0.0194, 0.3675, 0.3238], ["O", "4a", 0.0244, 0.1366, 0.6524], ["O", "4a", 0.1069, 0.0646, 0.9078], ["O", "4a", 0.1342, 0.4525, 0.8532], ["O", "4a", 0.1691, 0.2208, 0.5308], ["O", "4a", 0.3076, 0.4768, 0.5283], ["O", "4a", 0.4896, 0.1241, 0.4833], ["N", "4a", 0.0549, 0.417, 0.2328]], "relaxed_in": "r²SCAN+rVV10", "before_relaxation": {"source": "a measured one from the Crystallography Open Database", "space_group": "Cc", "cell": {"a": 5.074, "b": 18.203, "c": 11.742, "beta": 93.28}, "sites": [["C", "4a", 0, 0.0706, 0], ["C", "4a", 0.0109, 0.2003, 0.6109], ["C", "4a", 0.0834, 0.1242, 0.0931], ["C", "4a", 0.2284, 0.0833, 0.1926], ["C", "4a", 0.2568, 0.1857, 0.0515], ["C", "4a", 0.3, 0.1352, 0.2912], ["C", "4a", 0.3232, 0.2406, 0.1474], ["C", "4a", 0.4544, 0.2026, 0.2534], ["C", "4a", 0.4717, 0.0973, 0.3847], ["H", "4a", 0.0722, 0.4638, 0.2581], ["H", "4a", 0.1142, 0.0435, 0.2192], ["H", "4a", 0.1336, 0.1523, 0.3244], ["H", "4a", 0.1351, 0.3128, 0.7363], ["H", "4a", 0.156, 0.2644, 0.1693], ["H", "4a", 0.1637, 0.2113, 0.9866], ["H", "4a", 0.2072, 0.4019, 0.2021], ["H", "4a", 0.2562, 0.4989, 0.9661], ["H", "4a", 0.2752, 0.1796, 0.5091], ["H", "4a", 0.3762, 0.116, 0.8451], ["H", "4a", 0.3912, 0.0607, 0.1658], ["H", "4a", 0.4206, 0.3532, 0.622], ["H", "4a", 0.422, 0.1646, 0.0244], ["H", "4a", 0.4342, 0.0892, 0.6751], ["H", "4a", 0.4695, 0.2384, 0.3169], ["O", "4a", 0.0095, 0.3673, 0.319], ["O", "4a", 0.0172, 0.1383, 0.6531], ["O", "4a", 0.0931, 0.0679, 0.9067], ["O", "4a", 0.1167, 0.4551, 0.8577], ["O", "4a", 0.1722, 0.2215, 0.5358], ["O", "4a", 0.313, 0.4739, 0.5305], ["O", "4a", 0.4717, 0.1213, 0.4853], ["N", "4a", 0.0573, 0.4173, 0.2305]]}}, "values": {"formation_energy_eV_per_atom": -0.557, "energy_above_hull_meV_per_atom": 170, "cohesive_energy_eV_per_atom": 4.59, "band_gap_eV": 5.21, "gap_is_direct": false, "least_direct_gap_eV": 5.26, "density_g_per_cm3": 1.59, "volume_Å3_per_atom": 8.16, "magnetic_order": "none", "covalent_groups_of_non_metals_per_formula_unit": {"C9H11O6": 1, "H4NO": 1}, "dimensions_of_bonding": 1, "is_polar": true, "nearest_neighbours_Å": {"H–O": 1.0, "H–N": 1.03, "C–H": 1.09, "C–O": 1.23}, "neighbours": {"C1, C2 and C9": "2 O at 1.23 to 1.31 Å (122 to 123° apart) and 1 C at 1.51 to 1.52 Å", "C3, C6 and C7": "1 H at 1.09 to 1.10 Å and 3 C at 1.51 to 1.54 Å", "C4, C5 and C8": "2 H at 1.09 to 1.10 Å (107 to 109° apart) and 2 C at 1.52 to 1.54 Å (C–C–C 111 to 113°)", "H1 and H7": "1 N at 1.04 to 1.05 Å, facing 1 O at 1.68 to 1.75 Å (N–H···O 164 to 172°)", "H2, H3, H4, H5, H6, H11, H12, H13 and H15": "1 C at 1.09 to 1.10 Å", "H8 and H10": "1 O at 1.00 to 1.03 Å, facing 1 O at 1.51 to 1.63 Å (O–H···O 169°)", "H9": "2 O at 1.07 and 1.37 Å (177° apart)", "H14": "1 N at 1.03 Å, facing 1 O at 2.02 Å (N–H···O 142°)", "O1": "1 H at 1.00 Å and 1 N at 1.41 Å", "O2, O3 and O4": "1 C at 1.23 to 1.26 Å", "O5 and O6": "1 H at 1.03 to 1.07 Å and 1 C at 1.30 to 1.31 Å", "O7": "1 C at 1.26 Å and 1 H at 1.37 Å", "N": "3 H (1 at 1.03, 1 at 1.04 and 1 at 1.05 Å) and 1 O at 1.41 Å"}, "lowest_mixture_of_other_formulas": [{"formula": "H2O", "space_group": "R-3", "share_of_atoms": 0.469, "formation_energy_eV_per_atom": -1.067, "structure_is_from": "the Materials Project"}, {"formula": "(NH4)2CO3·H2O", "space_group": "Pnma", "share_of_atoms": 0.266, "formation_energy_eV_per_atom": -0.855, "structure_is_from": "OQMD"}, {"formula": "C", "share_of_atoms": 0.266}], "energy_above_that_mixture_meV_per_atom": 170}, "measured": ["Measured at 100 K: a = 5.074 Å, b = 18.203 Å, c = 11.742 Å and β = 93.28° (Bhogala et al., Crystal Growth & Design, 2005; COD 4505091). The relaxed volume is 3.6% smaller. In the measured cell, the relaxed fractional coordinates put every atom but H within 0.11 Å of its measured place, and every H within 0.25 Å. A measured place of H is often rough, above all where it was found with X-rays, which hardly see H and put it too near the atom that it is bonded to."], "notes_on_the_results": {"notes": ["DFT reaches this structure both by itself and after a learned potential has taken the relaxation's first steps. No distortion of lower symmetry was looked for, except any that an order of spins or orbitals brings, so the crystal may be unstable against one.", "The strongest bonds, judged by their lengths, form chains and separate NH₃OH groups, and the shortest contact between those is H–O at 1.51 Å. That joins two of one kind of part, and not parts of different kinds. Between atoms other than H it is O–O at 2.53 Å.", "No moments survive from a start with parallel spins.", "The band gap is indirect, from a point near k = (0.45, 1, −0.24) to the zone-boundary point k = (0, 1, 0). The least direct gap lies at the zone-boundary point k = (0, 1, 0). Here k is in the reciprocal axes of the conventional cell."]}, "run_times": {"relaxation_and_ground_state": ["The learned potential PET-MAD, first guess at the structure, which DFT may not use (64 atoms): 57 s on 4 vCPUs (AMD EPYC).", "r²SCAN+rVV10 single point, 2 runs (64 atoms, 20 k-points, spin-polarised): 22 to 29 s each on 16 vCPUs (Intel Xeon).", "r²SCAN+rVV10 relaxation, 4 runs (64 atoms): from 8 s (16 k-points, 4 steps) to 60 s (80 k-points, 2 steps) on 16 vCPUs, summing to 2.7 min.", "r²SCAN+rVV10 single point with band energies, 2 runs (64 atoms, 20 k-points): 28 s (bands at 25 k-points) and 43 s (bands at 60 k-points) on 16 vCPUs (Intel Xeon).", "Together these used 79 vCPU-minutes."]}}